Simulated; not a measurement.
{"formula": "Li2PbPaCl8", "space_group": "P-1", "property": "relaxed structure and formation energy", "method": {"name": "r²SCAN+rVV10", "program": "dft", "known_error": "On compounds of Pa to Cm in our tests, with or without rVV10, it missed over 50 measured formation enthalpies by 0.07 to 0.08 eV per atom and 147 volumes by 2.2% on average. Its competing phases and elements may have used any of our builds. Put on one zero, their energies agreed within 0.13 meV per atom in nine of ten, but about one magnetic run in fifty ended in another state."}, "notes": ["The values with spin–orbit coupling rest on a further run, with no atom moved and the spins started along c. All the others leave it out. With Pa to Cm we haven't tested the coupling's effect on the formation energy against measurement, and it can differ much between functionals and between programs.", "The hull is built from a list of measured and predicted phases of these elements, in the same method. Most of those were relaxed by a learned potential and then loosely by DFT, which in a few left the potential's cell as it was.", "In our tests the cohesive energies of Th to Cm missed by up to 1 eV per atom.", "Without spin–orbit coupling, which lowers free atoms of Tl, Pb, Bi and Po, the cohesive energy is too high.", "A label such as Cl1 counts that element's sites, in the structure's order.", "The formation energy is relative to bcc Li, fcc Pb, tetragonal Pa and Cl₂ molecules.", "Our list of phases has no other structure of this formula, so none was compared.", "Few compounds of Pa have been made, so a missing competing phase is likelier than usual.", "A partly filled 5f shell has several states in r²SCAN, and a calculation can end in one that is up to 0.1 eV per atom above the lowest, with another gap and another ranking of the magnetic orders.", "The moments on protactinium are the spins alone, without the orbital moment, which opposes the spin and is usually as large or larger. The real moments on protactinium, and their order, may be quite different, or they may vanish.", "Protactinium has no stable isotope, so this crystal is radioactive.", "With spin–orbit coupling a gap in r²SCAN+rVV10 is usually too narrow, so it needn't be nearer the real one than the gap without.", "r²SCAN+rVV10 can choose the wrong magnetic order, or give one to a crystal that really has none."], "caution": "Some of these results are doubtful; see the notes after them.", "values": {"formation_energy_eV_per_atom": -1.971, "energy_above_hull_meV_per_atom": 60, "cohesive_energy_eV_per_atom": 3.95, "band_gap_eV": 1.25, "gap_is_direct": true, "least_direct_gap_eV": 1.25, "density_g_per_cm3": 3.71, "volume_Å3_per_atom": 27.41, "magnetic_order": "ferromagnetic", "kind_of_order_is_decided_in_this_method": false, "net_moment_μB_per_formula_unit": 1.0, "formation_energy_with_spin_orbit_eV_per_atom": -1.943, "band_gap_with_spin_orbit_eV": 1.07, "dimensions_of_bonding": 3, "is_polar": false, "nearest_neighbours_Å": {"Li–Cl": 2.32, "Pa–Cl": 2.62, "Pb–Cl": 2.83}, "neighbours": {"Li": "4 Cl at 2.32 to 2.45 Å [LiCl₄ tetrahedron, angles 98 to 130°]", "Pb": "6 Cl (2 at 2.83, 2 at 2.91 and 2 at 2.96 Å) [PbCl₆ octahedron, angles 77 to 103°]", "Pa": "6 Cl (2 at 2.62, 2 at 2.64 and 2 at 2.71 Å) [PaCl₆ octahedron, angles 86 to 94°]", "Cl1": "1 Pa at 2.64 Å and 1 Pb at 2.91 Å", "Cl2": "1 Li at 2.45 Å, 1 Pa at 2.71 Å and 1 Pb at 2.96 Å", "Cl3": "1 Li at 2.36 Å and 1 Pa at 2.62 Å", "Cl4": "2 Li at 2.32 and 2.33 Å (82° apart) and 1 Pb at 2.83 Å"}, "shortest_distances_of_other_pairs_Å": {"Li–Li": 3.07}, "lowest_mixture_of_other_formulas": [{"formula": "PaCl4", "space_group": "I4_1/amd", "share_of_atoms": 0.417, "formation_energy_eV_per_atom": -2.295, "structure_is_from": "the Materials Project"}, {"formula": "LiCl", "space_group": "Fm-3m", "share_of_atoms": 0.333, "formation_energy_eV_per_atom": -2.126, "structure_is_from": "the Materials Project"}, {"formula": "PbCl2", "space_group": "Pnma", "share_of_atoms": 0.25, "formation_energy_eV_per_atom": -1.464, "structure_is_from": "the Materials Project"}], "energy_above_that_mixture_meV_per_atom": 60}, "structure": {"cell": {"a": 6.319, "b": 6.547, "c": 8.536, "alpha": 71.74, "beta": 90.28, "gamma": 79.43}, "sites": [["Li", "2i", 0.4593, 0.3606, 0.1743], ["Pb", "1a", 0, 0, 0], ["Pa", "1b", 0, 0, 0.5], ["Cl", "2i", 0.1171, 0.2366, 0.6734], ["Cl", "2i", 0.1021, 0.2629, 0.2067], ["Cl", "2i", 0.385, 0.7508, 0.5529], ["Cl", "2i", 0.4185, 0.7375, 0.0545]], "relaxed_in": "r²SCAN+rVV10", "before_relaxation": {"source": "a calculated one from the Alexandria database", "space_group": "P-1", "cell": {"a": 6.656, "b": 6.95, "c": 8.655, "alpha": 72.47, "beta": 89.78, "gamma": 79.17}, "sites": [["Li", "2i", 0.46, 0.3623, 0.1732], ["Pb", "1a", 0, 0, 0], ["Pa", "1b", 0, 0, 0.5], ["Cl", "2i", 0.1164, 0.2184, 0.675], ["Cl", "2i", 0.1354, 0.2229, 0.2178], ["Cl", "2i", 0.3574, 0.7483, 0.5672], ["Cl", "2i", 0.3862, 0.7236, 0.0494]]}}, "notes_on_the_results": {"notes": ["DFT reaches this structure both by itself and after a learned potential has taken the relaxation's first steps. No distortion of lower symmetry was looked for, except any that an order of spins or orbitals brings, so the crystal may be unstable against one.", "The lowest orders that were compared lie within 1 meV per magnetic atom of each other, so in this method the crystal would order only below about 10 K, if at all, unless other pairs of spins couple more strongly.", "Through its 4 Cl, Li shares an edge with 1 Li, and corners with 3 Pb and 2 Pa. Through its 6 Cl, Pb shares edges with 2 Pa, and corners with 6 Li. Through its 6 Cl, Pa shares edges with 2 Pb, and corners with 4 Li.", "The magnetic order is undecided, since the lowest states are too close to rank with confidence.", "The band gap is direct, at the zone-boundary point k = (0.5, 0, −0.5). Both edges of the gap belong to the majority spin. The valence bands are as high at the zone-boundary point k = (0, 0, 0.5), to within 0.01 eV. r²SCAN puts the filled 5f levels of protactinium too high and the empty ones too low, so the real gap may be much wider than r²SCAN's, as it was by 1.5 to 2 eV in our tests of three dioxides. Here k is in the reciprocal axes of the conventional cell."]}, "run_times": {"relaxation_and_ground_state": ["The learned potential PET-MAD, first guess at the structure, which DFT may not use (12 atoms): 12 s on 4 vCPUs (AMD EPYC).", "r²SCAN+rVV10 single point, 15 runs (spin-polarised): from 8 s (12 atoms, 36 k-points) to 29 s (12 atoms, 120 k-points) on 16 vCPUs (Intel Xeon), summing to 3.9 min.", "r²SCAN+rVV10 single point (12 atoms, 40 k-points, light settings): 21 s on 4 vCPUs (Intel Xeon).", "r²SCAN+rVV10 relaxation, 3 runs (12 atoms, spin-polarised): from 9 s (24 k-points, 2 steps) to 16 s (18 k-points, 6 steps) on 16 vCPUs, summing to 39 s.", "r²SCAN+rVV10 single point with band energies, 3 runs (12 atoms, spin-polarised): from 12 s (24 k-points, bands at 17 k-points) to 31 s (120 k-points, bands at 145 k-points) on 16 vCPUs (Intel Xeon), summing to 67 s.", "r²SCAN+rVV10+SOC single point with band energies, 2 runs (12 atoms, 24 k-points): 29 s (with a search for the band edges over many further k-points) and 36 s (bands at 17 k-points) on 16 vCPUs (Intel Xeon).", "Together these used 1.8 vCPU-hours."]}}